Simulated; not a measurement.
{"formula": "BaSr2MgSi2O8", "space_group": "P-3m1", "property": "orbital make-up of the electronic states", "method": {"name": "r²SCAN, with Löwdin's projections of the states", "program": "our DFT code", "known_error": "In our tests on 61 crystals, our DFT code and VASP agreed within 0.05 eV on a centre and 1 point on a share nine times in ten, but another choice of orbitals often changes a share by 10 to 60% of itself, and typically moves a centre by 0.1 eV, or by 0.3 for an early metal's d and 0.7 for a metal's p."}, "notes": ["Our DFT code projects the states on free atoms' orbitals, made orthogonal by Löwdin's method, and our own script averages over energy, so counts and shares are approximate.", "A shell's centre is the mean energy of the middle 80% of its filled states, over all its element's atoms, and its marks are the means around their 10% and 90% points. Its count includes its share of the bonds, so a formally empty shell has one too.", "What a shell has below the lowest energy that is counted, as in the 2s bands of N, O and F, is left out, so its count can be short.", "Energies are from the valence-band top, and states are counted down to −12 eV, or −17 for Ba 5p. A shell may have gaps between its marks, so its centre is a mean and needn't be a level. Weight in a distant band can pull a mark far out, and the centre too.", "The shares of the highest filled and the lowest empty state are means over any states that are degenerate with them. Those within 0.3 eV can differ, since a flatter band nearby can outweigh that state.", "The empty d shells of Ba and Sr are projected on for the shares, and not for the counts.", "The d shells of Ba and Sr are wide enough to take in part of the neighbours' states, so their weight in the filled states can be too high.", "These states are calculated without spin–orbit coupling, which would split Ba 5p.", "The remaining notes are on the crystal's structure and ground state.", "The gap in r²SCAN is typically 20 to 30% too narrow, by our tests."], "caution": "Some of these results are doubtful; see the notes after them.", "structure": {"cell": {"a": 5.495, "c": 7.02}, "sites": [["Ba", "1a", 0, 0, 0], ["Sr", "2d", "1/3", "2/3", 0.338], ["Mg", "1b", 0, 0, 0.5], ["Si", "2d", "1/3", "2/3", 0.7706], ["O", "2d", "1/3", "2/3", 0.9987], ["O", "6i", 0.175, 0.825, 0.6773]], "relaxed_in": "r²SCAN", "starting_structure": "a calculated one from the Materials Project"}, "values": {"filled_shells": {"Ba 5p": {"electrons_per_atom": 5.9, "centre_eV": -10.24, "lower_mark_eV": -10.3, "upper_mark_eV": -9.4}, "Si 3p": {"electrons_per_atom": 0.9, "centre_eV": -3.54, "lower_mark_eV": -4.5, "upper_mark_eV": -1.8}, "O 2p": {"electrons_per_atom": 5.3, "centre_eV": -2.06, "lower_mark_eV": -4.6, "upper_mark_eV": -0.4}}, "shares_within_0.3_eV_of_the_valence_band_top_percent": {"O 2p": 95, "Sr 4d": 2, "Ba 5d": 1, "the rest": 2}, "shares_within_0.3_eV_of_the_conduction_band_bottom_percent": {"Ba 5d": 13, "O 2p": 3, "Si 3p": 2, "Sr 4d": 1, "the rest": 81}, "shares_of_the_highest_filled_state_percent": {"O 2p": 96, "Sr 4d": 1, "the rest": 2}, "shares_of_the_lowest_empty_state_percent": {"Ba 5d": 12, "Si 3p": 2, "O 2p": 1, "the rest": 85}}, "ground_state": {"method": "r²SCAN", "program": "our DFT code", "energy_above_hull_meV_per_atom": 0, "magnetic_order": "none"}, "notes_on_the_results": {"notes": ["The highest energy at which Ba 5p holds most of the states is −10.15 eV, and the next band begins 3.40 eV above that.", "The rest of the states lies in shells that aren't named, such as most elements' outer s, or in no orbital, as between the atoms. At the conduction-band bottom it is so large that the named shells are a poor description. Most metals' empty p shells aren't projected on, so their neighbours' counts and shares take in part of that weight."]}, "run_times": {"this_property": ["Our DFT code, r²SCAN single point with density of states, 2 runs (14 atoms, 144 k-points, 1,152-point k-mesh for the density of states): 7 to 23 s each on 16 vCPUs.", "Of these, the runs added for the analysis of the shells used 1.9 vCPU-minutes.", "Of these, the runs added for the analysis of the band edges used 6.1 vCPU-minutes."]}}